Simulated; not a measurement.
{"formula": "Tl2SnCl2F2", "space_group": "I4/mmm", "property": "relaxed structure and formation energy", "method": {"name": "r²SCAN+rVV10", "program": "our DFT code"}, "notes": ["A learned potential took the relaxation's first steps, and DFT finished it. No distortion of lower symmetry was looked for, except any that an order of spins or orbitals brings, so the crystal may be unstable against one.", "The values with spin–orbit coupling rest on a further run, with no atom moved. All the others leave it out. In our tests on six compounds, our DFT code and VASP differed by 0.01 eV per atom on average in the coupling's effect on the formation energy.", "The hull is built from a list of measured and predicted phases of these elements, in the same method. Most of those were relaxed by a learned potential and then loosely by DFT, which in a few left the potential's cell as it was.", "Without spin–orbit coupling, which lowers free atoms of Tl, Pb, Bi and Po, the cohesive energy is too high.", "Our list of phases has no other structure of this formula, so none was compared.", "Without spin–orbit coupling, the gap in r²SCAN+rVV10 of a halide of Tl or Pb is typically about 10% too narrow.", "With spin–orbit coupling a gap in r²SCAN+rVV10 is usually too narrow, so it needn't be nearer the real one than the gap without."], "structure": {"cell": {"a": 4.603, "c": 16.309}, "sites": [["Tl", "4e", 0, 0, 0.3632], ["Sn", "2a", 0, 0, 0], ["Cl", "4e", 0, 0, 0.1775], ["F", "4c", 0, 0.5, 0]], "relaxed_in": "r²SCAN+rVV10", "before_relaxation": {"source": "a calculated one from the Alexandria database", "space_group": "I4/mmm", "cell": {"a": 4.701, "c": 16.979}, "sites": [["Tl", "4e", 0, 0, 0.3572], ["Sn", "2a", 0, 0, 0], ["Cl", "4e", 0, 0, 0.1735], ["F", "4c", 0, 0.5, 0]]}}, "values": {"formation_energy_eV_per_atom": -1.65, "energy_above_hull_meV_per_atom": 92, "cohesive_energy_eV_per_atom": 3.45, "band_gap_eV": 1.79, "gap_is_direct": false, "least_direct_gap_eV": 2.12, "density_g_per_cm3": 6.12, "volume_Å3_per_atom": 24.69, "magnetic_order": "none", "formation_energy_with_spin_orbit_eV_per_atom": -1.592, "band_gap_with_spin_orbit_eV": 1.55, "least_direct_gap_with_spin_orbit_eV": 1.91, "dimensions_of_bonding": 3, "is_polar": false, "nearest_neighbours_Å": {"Sn–F": 2.3, "Sn–Cl": 2.89, "Tl–Cl": 3.03}, "neighbours": {"Tl": "5 Cl (1 at 3.03 and 4 at 3.32 Å)", "Sn": "4 F at 2.30 Å and 2 Cl at 2.89 Å [SnF₄Cl₂ octahedron]", "Cl": "1 Sn at 2.89 Å and 5 Tl (1 at 3.03 and 4 at 3.32 Å)", "F": "2 Sn at 2.30 Å (180° apart)"}, "shortest_distances_of_other_pairs_Å": {"Tl–F": 3.21, "Tl–Sn": 3.95}, "lowest_mixture_of_other_formulas": [{"formula": "TlCl", "space_group": "Pm-3m", "share_of_atoms": 0.571, "formation_energy_eV_per_atom": -1.214, "structure_is_from": "the Materials Project"}, {"formula": "SnF2", "space_group": "Pbcn", "share_of_atoms": 0.429, "formation_energy_eV_per_atom": -2.446, "structure_is_from": "our own calculations"}], "energy_above_that_mixture_meV_per_atom": 92}, "notes_on_the_results": {"notes": ["Through its 5 Cl, Tl shares edges with 8 Tl, and corners with 4 Tl (Tl–Cl–Tl 157°) and 5 Sn. Through its 2 Cl and 4 F, Sn shares corners with 10 Tl and 4 Sn (Sn–F–Sn 180°).", "The formation energy is relative to hcp Tl, grey Sn, Cl₂ molecules and F₂ molecules.", "The SnF₂ in the mixture lies 5 meV per atom below a measured form, which is in space group C2/c (COD 1523455).", "No moments survive from a start with parallel spins.", "The band gap is indirect, from the zone-boundary point k = (0.5, 0.5, 0) to a point near k = (0.45, 0, 0.48). The least direct gap lies at the zone-boundary point k = (0.5, 0.5, 0). Here k is in the reciprocal axes of the conventional cell."], "on_the_method": {"known_error": "On compounds with a large volume per atom in our tests, it missed measured formation enthalpies by 0.06 eV per atom and volumes by 1.7% on average. Its competing phases and elements may have used any of our builds. Put on one zero, their energies agreed within 0.13 meV per atom in nine of ten, but about one magnetic run in fifty ended in another state."}}, "run_times": {"relaxation_and_ground_state": ["The learned potential PET-MAD, first guess at the structure, which DFT may not use (7 atoms): 15 s on 4 vCPUs (Intel Xeon).", "Our DFT code, r²SCAN+rVV10 single point, 2 runs (7 atoms): 4 s (36 k-points) and 5 s (75 k-points, spin-polarised) on 4 vCPUs.", "Our DFT code, r²SCAN+rVV10 relaxation (7 atoms, 75 k-points, 6 steps): 7 s on 4 vCPUs (Intel Xeon).", "Our DFT code, r²SCAN+rVV10 relaxation (7 atoms, 243 k-points, 4 steps): 7 s on 16 vCPUs (Intel Xeon).", "Our DFT code, r²SCAN+rVV10 single point with band energies, 3 runs (7 atoms, 75 k-points): from 5 s (bands at 11 k-points) to 9 s (bands at 56 k-points) on 4 vCPUs (Intel Xeon), summing to 20 s.", "Our DFT code, r²SCAN+rVV10+SOC single point with band energies (7 atoms, 36 k-points, bands at 10 k-points): 8 s on 4 vCPUs (Intel Xeon).", "Our DFT code, r²SCAN+rVV10+SOC single point with band energies (7 atoms, 36 k-points, with a search for the band edges over many further k-points): 4 s on 16 vCPUs (Intel Xeon).", "Together these used 6.9 vCPU-minutes."]}}